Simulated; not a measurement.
{"material": "Au3In", "space_group": "Pmmn (59)", "method": "Plane-wave PAW DFT in our DFT code, on a perfect, fully ordered crystal, which may really be disordered, or stable only at another pressure or temperature. The main method, r²SCAN, relaxed it at 0 K within its space group, and searched its primitive cell for a lower electronic or magnetic state. Its Fermi surface is in r²SCAN, PBEsol, LAK (the meta-GGA of Lebeda, Aschebrock and Kümmel), HSE06 and r²SCAN with spin–orbit coupling, all from that structure and any moments, with no further search. Spin–orbit coupling is left out unless it's named. The interpolated bands were cut into sheets at a row of energies, for a thermal mean at 295 K, and Chambers's formula was summed over the electrons' semiclassical orbits on them, without magnetic breakdown. Except in any section on phonons, the scattering isn't calculated. Every state is assumed to have either the same mean free path λ or the same relaxation time, whose size then cancels from the weak-field Hall coefficient. In r²SCAN, PBEsol, LAK, HSE06 and r²SCAN with spin–orbit coupling the sheets are the program's coarser ones, since the run with the usual ones failed. The Hall tensors for assumed scattering in r²SCAN, PBEsol, LAK, HSE06 and r²SCAN with spin–orbit coupling, at 295 K, and any bands' parts of them, come instead from further runs, in which our own code summed the weak-field limit of Chambers's formula over the sheets' triangles, with no orbits. Those sheets were cut at the usual accuracy, though in PBEsol, LAK, HSE06 and r²SCAN with spin–orbit coupling without the program's optional refinement.", "definitions": "The Hall tensor R is that of E = (R B) × J, and is negative for electrons. Its mean is a third of its trace. The Hall density is 1/|eR|, from that mean, and counts the carriers only for a single round pocket. ρλ is the resistivity times an equal path, and its mean is that of the mean conductivity. The Hall mobility is the size of the mean R over the mean resistivity, so in an anisotropic metal it mixes directions. It's left out where the anisotropy is extreme, or puts it above the mobility for every choice of axes. The ballistic conductance is per area of the named plane. x lies along a, y in the plane of a and b, and z at right angles to both.", "tests": "Our tests, as shares of a Hall tensor's largest component (or of 0.5e-10 m³/C, if that is more), for assumed scattering: in the main method, finer meshes and sheets moved about 4,000 metals' tensors at 0 K by a median 0.3%, about one in 100 by over 10%, and the worst by 56%. Our own sum over the triangles stands in for the orbits where the usual sheets failed, where ρλ differs over tenfold between directions, or where the tensors at 0 and 295 K lie very far apart. In PBEsol, VASP with BoltzTraP2 repeated 131 cells of up to 8 atoms within a median 2.5% for equal paths and 5% for equal times, though a tenth were over about 20% off, and the worst 73%. The finer settings moved the mean transverse magnetoresistance at 100 T nm by a median 0.3% of itself and up to 20%, where it's over 0.001%. HSE06's k-mesh is twice as coarse as the others', and neither it nor the phonons' meshes were tested.", "lab_check": "Our Hall coefficients missed their lab check, which was fixed beforehand for equal paths. In 15 nonmagnetic compounds at room temperature, two of them silicides and none an aluminide, the main method's differed from the measured ones by a median 59%, with one sign wrong, and 5 of 14 elements' signs were wrong too. For equal times the compounds' differed by 57%, with no sign wrong. With the phonons' own scattering they differed by 39%, with no sign wrong, in the 14 that gave a value. Most of the measurements are of films or were read off figures, and three doubtful ones were left out. Other studies of three of our worst misses, which we looked for only afterwards, differ from those used by up to tenfold and lie nearer to ours, so these figures may overstate our errors up to twofold.", "series": ["The Au–In system: Hall coefficients", "Crystals in Pmmn with 2+4 Au and 2 X in the primitive cell: Hall coefficients"], "doubts": ["Some of these results are doubtful; see the notes after them."], "with_the_phonons'_scattering": {"method": "The linearised Boltzmann equation was solved at 295 K, at each functional's own 0 K lattice and without spin–orbit coupling, with harmonic phonons and their couplings from density-functional perturbation theory. It leaves out thermal expansion, anharmonicity, defects and all other scattering. The mean free path is ρλ over the resistivity, averaged over three axes.", "doubts": ["Some of these results are doubtful; see the notes after them."], "by_method": {"r²SCAN": {"Hall_coefficient_1e-10_m3_C": {"field along a": -0.307, "field along b": -0.263, "field along c": 0.07, "mean": -0.167}, "resistivity_uohm_cm": {"along a": 9.26, "along b": 12.0, "along c": 12.6, "mean": 11.1}, "mean_free_path_nm": 8.47, "Hall_mobility_cm2_V_s": 1.5, "cell_lengths_A": [4.731, 5.988, 5.192]}}, "the_resistivity's_lab_check": "This method missed its lab check. At room temperature the main method differed from the measured phonon-limited resistivities of 10 compounds by a factor of 1.6 on average (7 too low). Studies of one compound can differ by 70%. It differed from 16 less certain values, most of which include defects' resistance, by a factor of 1.9 on average (15 too low).", "notes_on_the_results": {"doubts": ["In r²SCAN the program puts the Hall tensor's numerical error at over 5%."]}}, "Hall_coefficient_at_295_K_for_assumed_scattering_1e-10_m3_C": {"r²SCAN": {"equal_mean_free_paths": {"field along a": -0.415, "field along b": 0.906, "field along c": 0.488, "mean": 0.326}, "equal_relaxation_times": {"field along a": -0.415, "field along b": -0.041, "field along c": 0.12, "mean": -0.112}}, "PBEsol": {"equal_mean_free_paths": {"field along a": -0.279, "field along b": 0.992, "field along c": 0.549, "mean": 0.421}, "equal_relaxation_times": {"field along a": 0.065, "field along b": 0.048, "field along c": 0.234, "mean": 0.116}}, "LAK": {"equal_mean_free_paths": {"field along a": -0.489, "field along b": 0.725, "field along c": 0.329, "mean": 0.188}, "equal_relaxation_times": {"field along a": -0.696, "field along b": -0.138, "field along c": -0.006, "mean": -0.28}}, "HSE06": {"equal_mean_free_paths": {"field along a": -0.19, "field along b": 1.01, "field along c": 0.68, "mean": 0.5}, "equal_relaxation_times": {"field along a": -0.068, "field along b": 0.01, "field along c": 0.215, "mean": 0.052}}, "r²SCAN with spin–orbit coupling": {"equal_mean_free_paths": {"field along a": -0.356, "field along b": 0.761, "field along c": 0.399, "mean": 0.268}, "equal_relaxation_times": {"field along a": 0.137, "field along b": 0.03, "field along c": 0.336, "mean": 0.167}}}, "its_mean_for_equal_paths": {"sign": "All 5 methods with a value have it positive, though they share that assumption.", "range_across_methods_1e-10_m3_C": 0.312, "as_percent_of_their_mean_size": 92.0, "equal_times_give_the_opposite_sign_in": ["r²SCAN", "LAK"]}, "by_band_in_r²SCAN_for_equal_paths": {"about": "The bands near the Fermi level, upwards in energy, but for those with next to no part. Two that a screw axis sticks together on a face of the zone count as one.", "bands": [{"percent_of_the_conductivity": 56.9, "part_of_the_mean_Hall_coefficient_1e-10_m3_C": 1.27}, {"percent_of_the_conductivity": 43.1, "part_of_the_mean_Hall_coefficient_1e-10_m3_C": -0.943}]}, "magnetoresistance": {"about": "The rise of the resistivity in a field, in % and to no finer than 0.001, for equal paths. It depends only on the field times the path. A mean is over fields and currents along x, y and z. These values have no lab check.", "transverse_mean": {"r²SCAN": {"100 T nm": 2.7, "1000 T nm": 51.0}, "PBEsol": {"100 T nm": 2.7, "1000 T nm": 50.0}, "LAK": {"100 T nm": 2.7, "1000 T nm": 51.0}, "HSE06": {"100 T nm": 3.0, "1000 T nm": 51.0}, "r²SCAN with spin–orbit coupling": {"100 T nm": 2.5, "1000 T nm": 53.0}}, "longitudinal_mean": {"r²SCAN": {"100 T nm": 1.4, "1000 T nm": 21.0}, "PBEsol": {"100 T nm": 1.3, "1000 T nm": 21.0}, "LAK": {"100 T nm": 1.4, "1000 T nm": 21.0}, "HSE06": {"100 T nm": 1.4, "1000 T nm": 22.0}, "r²SCAN with spin–orbit coupling": {"100 T nm": 1.0, "1000 T nm": 17.0}}, "in_r²SCAN_at_100_T_nm": {"field along x": {"current along x": 1.1, "current along y": 3.9, "current along z": 2.6}, "field along y": {"current along x": 1.2, "current along y": 1.5, "current along z": 2.2}, "field along z": {"current along x": 2.0, "current along y": 4.3, "current along z": 1.5}}}, "Fermi_surface": {"r²SCAN": {"rho_lambda_1e-16_ohm_m2": {"along a": 8.38, "along b": 9.36, "along c": 10.8, "mean": 9.41}, "mean_speed_1e5_m_s": 13.3, "ballistic_conductance_1e15_S_m2": {"(001)": 0.723, "(100)": 0.833, "(010)": 0.808, "(110)": 0.843, "(101)": 0.807, "(011)": 0.771, "(111)": 0.803}}, "PBEsol": {"rho_lambda_1e-16_ohm_m2": {"along a": 8.34, "along b": 9.4, "along c": 11.0, "mean": 9.46}, "mean_speed_1e5_m_s": 12.3, "ballistic_conductance_1e15_S_m2": {"(001)": 0.713, "(100)": 0.833, "(010)": 0.802, "(110)": 0.843, "(101)": 0.801, "(011)": 0.764, "(111)": 0.8}}, "LAK": {"rho_lambda_1e-16_ohm_m2": {"along a": 8.46, "along b": 9.28, "along c": 10.5, "mean": 9.34}, "mean_speed_1e5_m_s": 13.7, "ballistic_conductance_1e15_S_m2": {"(001)": 0.736, "(100)": 0.831, "(010)": 0.817, "(110)": 0.842, "(101)": 0.812, "(011)": 0.783, "(111)": 0.807}}, "HSE06": {"rho_lambda_1e-16_ohm_m2": {"along a": 8.49, "along b": 9.29, "along c": 10.7, "mean": 9.4}, "mean_speed_1e5_m_s": 14.8, "ballistic_conductance_1e15_S_m2": {"(001)": 0.729, "(100)": 0.822, "(010)": 0.812, "(110)": 0.842, "(101)": 0.805, "(011)": 0.775, "(111)": 0.804}}, "r²SCAN with spin–orbit coupling": {"rho_lambda_1e-16_ohm_m2": {"along a": 8.68, "along b": 10.0, "along c": 11.2, "mean": 9.85}, "mean_speed_1e5_m_s": 12.4, "ballistic_conductance_1e15_S_m2": {"(001)": 0.691, "(100)": 0.798, "(010)": 0.758, "(110)": 0.803, "(101)": 0.778, "(011)": 0.731, "(111)": 0.772}}}, "at_0_K": {"Hall_coefficient_1e-10_m3_C": {"r²SCAN": {"equal_mean_free_paths": {"field along a": -0.496, "field along b": 0.886, "field along c": 0.449, "mean": 0.28}, "equal_relaxation_times": {"field along a": -0.502, "field along b": -0.046, "field along c": 0.103, "mean": -0.148}}}, "largest_change_of_a_component_with_finer_meshes_and_sheets_in_r²SCAN": {"equal_mean_free_paths": {"1e-10_m3_C": 0.001, "percent_of_the_largest_component": 0.1}, "equal_relaxation_times": {"1e-10_m3_C": 0.001, "percent_of_the_largest_component": 0.2}}}, "copper_calculated_likewise": {"Hall_coefficient_at_295_K_1e-10_m3_C": {"with_the_phonons'_scattering": {"r²SCAN": -0.399, "PBEsol": -0.389, "RPBE": -0.477}, "equal_mean_free_paths": {"r²SCAN": -0.357, "PBEsol": -0.358, "LAK": -0.35, "HSE06": -0.375}, "equal_relaxation_times": {"r²SCAN": -0.452, "PBEsol": -0.453, "LAK": -0.444, "HSE06": -0.472}}, "transverse_magnetoresistance_at_100_T_nm_percent": {"r²SCAN": 0.027, "PBEsol": 0.027, "LAK": 0.027, "HSE06": 0.028}}, "structure_in_r²SCAN": {"conventional_cell": {"lengths_A": [4.7311, 5.9884, 5.192], "angles_deg": [90.0, 90.0, 90.0]}, "primitive_vectors_A": [[4.7311, 0.0, 0.0], [0.0, 5.9884, 0.0], [0.0, 0.0, 5.192]], "fractional_sites": [["Au", 0.0, 0.0, 0.1612], ["Au", 0.5, 0.5, 0.8388], ["Au", 0.0, 0.7516, 0.6652], ["Au", 0.0, 0.2484, 0.6652], ["Au", 0.5, 0.2516, 0.3348], ["Au", 0.5, 0.7484, 0.3348], ["In", 0.0, 0.5, 0.1702], ["In", 0.5, 0.0, 0.8298]]}, "notes_on_the_results": {"doubts": ["The mean Hall coefficient's sign depends on the scattering: r²SCAN's for equal paths is the opposite of that for equal times and the phonons' own scattering in r²SCAN, and so may be wrong.", "In r²SCAN its bands' parts of the mean Hall coefficient for equal paths nearly cancel, so unequal scattering could change even its sign."]}, "run_times": ["r²SCAN relaxation of the crystal, with a search for lower electronic states, in our DFT code (8 atoms): 128 s on 32 vCPUs (AMD EPYC).", "r²SCAN Fermi sheets at 295 K, with their orbits in a magnetic field, in our DFT code, in which at least one calculation stopped for want of memory: 91 s on 16 vCPUs (Intel Xeon).", "r²SCAN Fermi sheets at 295 K, with their orbits in a magnetic field, in our DFT code (8 atoms): 70 s on 16 vCPUs (Intel Xeon).", "r²SCAN Fermi sheets at 0 K, with their orbits in a magnetic field, in our DFT code, 2 runs (8 atoms): 93 to 184 s each on 16 vCPUs (Intel Xeon).", "PBEsol Fermi sheets at 295 K, with their orbits in a magnetic field, in our DFT code, in which at least one calculation stopped for want of memory: 103 s on 16 vCPUs (AMD EPYC).", "PBEsol Fermi sheets at 295 K, with their orbits in a magnetic field, in our DFT code (8 atoms): 53 s on 16 vCPUs (AMD EPYC).", "LAK Fermi sheets at 295 K, with their orbits in a magnetic field, in our DFT code, in which at least one calculation stopped for want of memory: 173 s on 16 vCPUs (AMD EPYC 9755).", "LAK Fermi sheets at 295 K, with their orbits in a magnetic field, in our DFT code (8 atoms): 52 s on 16 vCPUs (AMD EPYC).", "HSE06 Fermi sheets at 295 K, with their orbits in a magnetic field, in our DFT code, in which at least one calculation stopped for want of memory: 169 s on 16 vCPUs (Intel Xeon).", "HSE06 Fermi sheets at 295 K, with their orbits in a magnetic field, in our DFT code (8 atoms): 63 s on 16 vCPUs (AMD EPYC).", "r²SCAN with spin–orbit coupling Fermi sheets at 295 K, with their orbits in a magnetic field, in our DFT code, in which at least one calculation stopped for want of memory: 250 s on 16 vCPUs (Intel Xeon).", "r²SCAN with spin–orbit coupling Fermi sheets at 295 K, with their orbits in a magnetic field, in our DFT code (8 atoms): 55 s on 16 vCPUs (AMD EPYC 9R45).", "r²SCAN phonons and their Hall coefficient, in our DFT code (8 atoms): 1,949 s on 32 vCPUs (AMD EPYC).", "r²SCAN Fermi sheets at 295 K, for the sum over their triangles, in our DFT code, 2 runs (8 atoms): 35 to 697 s each on 16 vCPUs (AMD EPYC, Intel Xeon).", "PBEsol Fermi sheets at 295 K, for the sum over their triangles, in our DFT code (8 atoms): 32 s on 16 vCPUs (AMD EPYC).", "LAK Fermi sheets at 295 K, for the sum over their triangles, in our DFT code (8 atoms): 62 s on 16 vCPUs (AMD EPYC).", "HSE06 Fermi sheets at 295 K, for the sum over their triangles, in our DFT code (8 atoms): 298 s on 16 vCPUs (Intel Xeon).", "r²SCAN with spin–orbit coupling Fermi sheets at 295 K, for the sum over their triangles, in our DFT code (8 atoms): 137 s on 16 vCPUs (Intel Xeon)."]}